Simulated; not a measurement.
{"formula": "C11H11N3O4", "space_group": "P-1", "property": "band gap", "method": {"name": "HSE06, without phonons or spin–orbit coupling, but for the values that name the coupling", "program": "dft", "known_error": ""}, "notes": ["HSE06's band edges were sought on its k-mesh, at points where the ground state's bands lie at or near their edges, and where its own levels pointed to a narrower gap. So a place that symmetry doesn't fix is usually taken from those bands, and is only rough.", "Coordinates of k are in the reciprocal axes of the conventional cell."], "values": {"band_gap_eV": 2.92, "gap_type": "indirect, but nearly direct", "valence_top_at": "Γ", "conduction_bottom_at": "near k = (0.44, 0.01, 0.15)", "least_direct_gap_eV": 2.95, "least_direct_gap_at": "near k = (0.33, 0.01, −0.05)", "band_gap_with_spin_orbit_eV": 2.92}, "structure": {"cell": {"a": 6.453, "b": 7.014, "c": 11.573, "alpha": 80.42, "beta": 88.6, "gamma": 76.09}, "sites": [["C", "2i", 0.1366, 0.0975, 0.1818], ["C", "2i", 0.144, 0.0904, 0.3025], ["C", "2i", 0.2149, 0.4283, 0.6264], ["C", "2i", 0.2199, 0.4162, 0.7473], ["C", "2i", 0.2443, 0.761, 0.2075], ["C", "2i", 0.2516, 0.2574, 0.5754], ["C", "2i", 0.257, 0.7533, 0.3281], ["C", "2i", 0.2661, 0.2294, 0.8175], ["C", "2i", 0.2931, 0.0698, 0.6461], ["C", "2i", 0.2964, 0.5712, 0.1591], ["C", "2i", 0.3045, 0.056, 0.768], ["H", "2i", 0.0917, 0.2389, 0.1234], ["H", "2i", 0.1014, 0.2262, 0.3394], ["H", "2i", 0.1848, 0.5734, 0.5714], ["H", "2i", 0.197, 0.5489, 0.7871], ["H", "2i", 0.2367, 0.7217, -0.0081], ["H", "2i", 0.2546, 0.2676, 0.481], ["H", "2i", 0.2991, 0.461, 0.0074], ["H", "2i", 0.2869, 0.0794, 0.974], ["H", "2i", 0.2844, 0.9181, 0.5204], ["H", "2i", 0.3113, 0.6117, 0.3852], ["H", "2i", 0.4529, 0.7748, 0.8084], ["O", "2i", 0.2775, 0.2164, 0.936], ["O", "2i", 0.3269, 0.8966, 0.6048], ["O", "2i", 0.3469, 0.8783, 0.8426], ["O", "2i", 0.3595, 0.4111, 0.2264], ["N", "2i", 0.1886, 0.9338, 0.1336], ["N", "2i", 0.2083, 0.919, 0.3754], ["N", "2i", 0.2682, 0.5865, 0.044]], "relaxed_in": "r²SCAN+rVV10", "starting_structure": "a measured one from the Crystallography Open Database"}, "ground_state": {"method": "r²SCAN+rVV10", "program": "dft", "energy_above_hull_meV_per_atom": 226, "band_gap_eV": 2.02, "magnetic_order": "none"}, "notes_on_the_results": {"notes": ["Spin–orbit coupling doesn't change the gap in r²SCAN on this structure, and so is taken not to change HSE06's.", "The remaining notes are on the crystal's structure and ground state.", "Its volume ends 6% smaller than in the measured structure from which it began. The calculation leaves out thermal and zero-point expansion."]}, "run_times": {"this_property": ["HSE06 single point with band energies (58 atoms, 18 k-points, bands at 9 k-points): 61 s on 32 vCPUs (Intel Xeon).", "r²SCAN single point, 2 runs (58 atoms): 10 s (18 k-points) and 43 s (90 k-points) on 16 vCPUs (Intel Xeon).", "r²SCAN single point with band energies, 3 runs (58 atoms, 18 k-points): from 13 s (bands at 15 k-points) to 34 s (bands at 111 k-points) on 16 vCPUs (Intel Xeon), summing to 79 s.", "r²SCAN+SOC single point with band energies (58 atoms, 18 k-points, with a search for the band edges over many further k-points): 41 s on 16 vCPUs (Intel Xeon).", "Together these used 79 vCPU-minutes.", "Of these, the runs added for a study of the band edges with spin–orbit coupling (methods run: r²SCAN, r²SCAN+SOC) used 46 vCPU-minutes.", "A calculation may also rest on runs that weren't added for it."]}}